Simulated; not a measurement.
{"formula": "DyS", "space_group": "Fm-3m", "property": "relaxed structure and formation energy", "method": {"name": "r²SCAN", "program": "our DFT code", "known_error": "On compounds of trivalent lanthanides with 4f in the core in our tests, it missed measured volumes by 1.5% and five formation enthalpies by 0.1 eV per atom on average. Its competing phases and elements may have used one too. Put on one zero, their energies agreed within 0.13 meV per atom in nine of ten, but about one magnetic run in fifty ended in another state."}, "notes": ["A learned potential took the relaxation's first steps, and DFT finished it. No distortion of lower symmetry was looked for, except any that an order of spins or orbitals brings, so the crystal may be unstable against one.", "The hull is built from a list of measured and predicted phases of these elements, in the same method. Most of those were relaxed by a learned potential and then loosely by DFT, which in a few left the potential's cell as it was.", "The states at the Fermi level are averaged over about 0.1 eV.", "Our list of phases has no other structure of this formula, so none was compared.", "Dy is calculated as trivalent, with its 4f electrons held in the core, so their moment and levels are left out. Its PAW file is pslibrary's, regenerated with an added f projector that was set by agreement with VASP."], "values": {"formation_energy_eV_per_atom": -2.273, "energy_above_hull_meV_per_atom": 0, "band_gap_eV": 0.0, "states_at_fermi_level_per_eV_per_atom": 0.42, "unenhanced_sommerfeld_coefficient_mJ_per_K2_per_mol_of_atoms": 0.99, "density_g_per_cm3": 7.75, "volume_Å3_per_atom": 20.83, "magnetic_order_without_4f_moments": "none", "dimensions_of_bonding": 3, "is_polar": false, "nearest_neighbours_Å": {"Dy–S": 2.75}, "neighbours": {"Dy": "6 S at 2.75 Å [DyS₆ octahedron]", "S": "6 Dy at 2.75 Å"}, "shortest_distances_of_other_pairs_Å": {"Dy–Dy": 3.89}, "lowest_mixture_of_other_formulas": [{"formula": "Dy7S8", "space_group": "Fm-3m", "share_of_atoms": 0.577, "formation_energy_eV_per_atom": -2.35, "structure_is_by_analogy": true}, {"formula": "Dy6S5", "space_group": "C2/m", "share_of_atoms": 0.423, "formation_energy_eV_per_atom": -2.072, "structure_is_from": "Alexandria"}], "energy_above_that_mixture_meV_per_atom": -40}, "structure": {"cell": {"a": 5.503}, "sites": [["Dy", "4a", 0, 0, 0], ["S", "4b", 0.5, 0.5, 0.5]], "relaxed_in": "r²SCAN", "before_relaxation": {"source": "a calculated one from the Materials Project", "space_group": "Fm-3m", "cell": {"a": 5.503}, "sites": [["Dy", "4a", 0, 0, 0], ["S", "4b", 0.5, 0.5, 0.5]]}}, "notes_on_the_results": {"notes": ["The formation energy is relative to hcp Dy (with weak ferromagnetic 5d moments in r²SCAN; another order or stacking of that metal may lie slightly lower) and orthorhombic S₈.", "The relaxed crystal is itself among the listed phases, one from the Materials Project, and the Materials Project or the COD lists a sample in its space group.", "Formation energies here have false steps from one lanthanide to the next. The energy above the hull mostly cancels these steps. These calculations overstate the lanthanides' contraction. In our r²SCAN tests against measured cells, insulators' volumes were typically 2% too large with Pr or Nd and 1 to 2% too small with Dy to Tm, against 0.5% too large with Y, La or Lu.", "No lower state came from starting with parallel spins.", "In r²SCAN the crystal came out without moments, but a metal with much Dy can have a lower state with weak 5d moments, as the element has. Its formation energy, and any height above the hull, would then be slightly too high."]}, "run_times": {"relaxation_and_ground_state": ["The learned potential PET-OMat, first guess at the structure, which DFT may not use (2 atoms): 11 s on 4 vCPUs (AMD EPYC).", "Our DFT code, r²SCAN single point, 4 runs (2 atoms): from 5 s (6×6×6 k-mesh, spin-polarised) to 6 s (11×11×11 k-mesh, spin-polarised, light settings) on 4 vCPUs, summing to 21 s.", "Our DFT code, r²SCAN relaxation, 2 runs (2 atoms): 7 s (13×13×13 k-mesh, 4 steps) and 8 s (17×17×17 k-mesh, 2 steps) on 4 vCPUs (AMD EPYC).", "Our DFT code, r²SCAN single point with band energies (2 atoms, 1,024 k-points, bands at 177 k-points): 6 s on 4 vCPUs (AMD EPYC).", "Together these used 3.5 vCPU-minutes."]}}